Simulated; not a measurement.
{"material": "amorphous SiO₂/largely crystalline HfO₂ with an oxide layer of 50% Be and 50% Sn", "family": "dipole layers between amorphous silica and largely crystalline hafnia", "design": {"dopant": "Sn", "codopant": "Be", "share": 50}, "added_cations_1e14_per_cm2": {"Be": 3.63, "Sn": 3.63}, "method": "Learned potentials made this structure. NEP89 quenched the two films, and PET-MAD relaxed them, and then, with every mass set to 25 u, melted the middle of the stack at 5000 K, held it at 3200 K for 4.5 ps, cooled it to 1400 K in 9 ps and then to 100 K, and relaxed it. r²SCAN at 500 eV (PAW, Γ point, dipole correction) then relaxed it for up to 12 steps, towards 0.12 eV/Å. Atoms tagged 0 stayed where the potentials put them, and those tagged 2 moved as one body. The undoped stacks' and crystalline oxides' values were calculated beforehand in the DFT code, with the same PAW files. A threshold shift is the vacuum step of a blank, which is the same stack with a layer of HfO₂, less this stack's.", "check_against_measurements": "This method missed its check: for six elements, differences between mean shifts were 0.32 V off, where 0.25 was allowed and predicting no change gives 0.44. That supports a large change's direction, and not its size. The other quantities are unchecked. No measured shift was compared for Be. No measured shift was compared for Sn.", "limits": "There is no silicon channel, gate metal or fixed charge, and the layer was put at the interface by hand. The potentials have no explicit long-range electrostatics. PET-MAD's energies favour large dipoles more than r²SCAN's do, so it probably exaggerates differences between layers. The slab's free faces can set its gap. The melt's height is fixed by an assumed volume for each oxide, which the added thickness mostly repeats.", "note": "This is one small glass. Its step scatters from glass to glass by 0.6 to 1.2 V, depending on the layer, so only the mean of many is a prediction. A state's shares are as the DFT code divides it among the atoms, and another division would give other shares.", "zero_of_the_shifts": "The blank only adds HfO₂ to HfO₂, which should shift nothing, yet its vacuum step lies 0.26 ± 0.05 V from that of the stack with no layer, for an unknown cause. So the zero of these shifts is unsure by about that much, and those from the blank were mostly more negative than the measured ones.", "threshold_shift_of_all_cells_V": {"mean": -0.002, "standard_error": 0.074, "cells": 120, "mean_from_the_stack_with_no_layer": 0.257}, "r2SCAN": {"vacuum_step_hafnia_less_silica_eV": -1.134, "slab_gap_eV": 3.067, "highest_filled_state_shares": {"O": 0.95, "Si": 0.0, "Hf": 0.03, "Sn": 0.01, "Be": 0.0}, "lowest_empty_state_shares": {"O": 0.56, "Si": 0.04, "Hf": 0.05, "Sn": 0.33, "Be": 0.01}, "threshold_shift_V": -0.696, "largest_force_left_eV_per_angstrom": 0.079, "dopants": {"Be": {"effective_coordination_number": 2.77, "oxygen_bond_angstrom": 1.545, "share_of_its_oxygens_on_Si": 0.6, "share_of_its_oxygens_on_Hf": 0.4}, "Sn": {"effective_coordination_number": 5.02, "oxygen_bond_angstrom": 2.039, "share_of_its_oxygens_on_Si": 0.33, "share_of_its_oxygens_on_Hf": 0.72}}, "Si_O_Si_bridges": 41, "oxygens_on_one_Si": 14, "O_O_bonds": 0}, "structure_from_the_learned_potentials": {"cell_angstrom": [10.5, 10.5, 28.0], "elements": "O O Si O O Si O O O O Si Si O Si O O Si Si Si O Si O O O Si Si O O O O Si Si O O O O Si O O O O O Si O Si Si O Si O O O O Si O O O O O O O O Si O Si Si Si O O Si O O O O O Hf O O O O O O Hf Hf Hf Hf O Hf Hf O O O O O O O Hf O Hf O O O O O O Hf O Hf Hf O O Hf O Hf O O O O O Hf Hf Hf O O Hf O O O Hf O O O Hf Hf O O Hf O O O O Hf Hf O O Sn Sn Be O O Be Sn O O O Be Sn O O O O O Be O O", "tags": "10011100110111100111001010010100011010000001010000110001011001111111010121122121211112211111222221211221122211222122111111112222111221221211222211111111111111111111", "positions_angstrom": [[1.928, 4.108, 16.759], [4.109, 6.675, 7.179], [1.584, 4.051, 7.702], [10.172, 0.849, 10.138], [7.715, 5.849, 10.532], [1.037, 1.268, 10.972], [2.352, 7.379, 5.425], [8.678, 5.124, 7.319], [0.782, 2.615, 11.842], [8.865, 3.309, 9.407], [1.629, 8.667, 6.146], [7.513, 3.007, 15.706], [8.806, 3.988, 11.912], [1.783, 8.556, 9.338], [4.867, 1.135, 9.93], [1.655, 8.47, 7.772], [7.398, 9.168, 8.235], [1.576, 5.639, 10.338], [9.539, 9.852, 10.282], [1.342, 2.207, 15.044], [3.836, 0.393, 6.004], [2.869, 3.189, 7.234], [2.483, 5.49, 11.659], [0.127, 3.354, 7.538], [10.32, 10.003, 12.946], [7.943, 5.652, 5.955], [7.91, 9.407, 5.135], [0.276, 8.891, 9.864], [6.96, 10.434, 7.315], [2.105, 7.068, 9.816], [5.672, 6.67, 7.598], [6.789, 10.482, 5.694], [5.194, 10.15, 5.454], [3.033, 9.558, 9.621], [2.005, 6.745, 14.675], [5.534, 3.272, 6.36], [9.069, 5.579, 11.436], [0.074, 8.82, 5.658], [6.182, 8.06, 8.294], [6.534, 6.389, 6.267], [7.602, 4.289, 5.082], [2.514, 9.981, 5.752], [3.943, 3.288, 6.004], [2.242, 1.412, 9.887], [9.007, 8.393, 5.861], [5.582, 2.209, 13.711], [3.984, 0.674, 7.609], [2.973, 6.073, 6.173], [8.116, 2.613, 6.985], [3.692, 1.853, 5.25], [1.142, 0.07, 12.144], [1.804, 4.443, 9.278], [9.042, 3.619, 7.833], [3.614, 4.779, 5.35], [7.008, 1.477, 5.049], [2.908, 9.629, 14.55], [8.846, 6.849, 5.308], [5.09, 5.547, 11.15], [7.206, 4.209, 16.809], [8.65, 8.45, 7.459], [5.913, 5.393, 8.566], [3.553, 0.586, 9.231], [7.844, 1.601, 11.459], [8.08, 3.0, 10.78], [3.964, 5.702, 12.333], [6.274, 5.156, 10.148], [9.152, 6.534, 12.711], [6.526, 3.512, 10.359], [7.038, 2.917, 5.819], [8.084, 9.655, 9.601], [1.665, 5.462, 6.924], [1.471, 0.507, 16.976], [0.448, 6.006, 22.944], [5.115, 2.449, 12.243], [10.376, 6.245, 17.55], [8.088, 7.747, 20.935], [5.368, 0.752, 21.13], [9.517, 0.816, 17.37], [8.133, 2.496, 22.89], [4.017, 9.481, 19.277], [0.443, 2.506, 22.949], [5.202, 9.447, 17.46], [2.609, 7.776, 18.73], [3.701, 7.874, 14.871], [2.757, 4.206, 18.688], [0.441, 9.509, 22.951], [6.84, 4.247, 22.517], [5.443, 5.69, 17.449], [1.572, 5.913, 18.761], [3.9, 4.558, 13.484], [6.189, 7.612, 17.437], [4.065, 6.076, 19.023], [8.088, 4.245, 20.932], [8.133, 9.492, 22.896], [5.368, 4.252, 21.127], [1.59, 7.757, 22.522], [0.118, 0.754, 21.133], [2.686, 0.714, 18.827], [2.838, 7.763, 20.935], [9.157, 2.952, 15.297], [4.174, 5.962, 15.82], [8.088, 0.744, 20.937], [5.368, 7.755, 21.129], [9.209, 2.474, 19.368], [2.623, 4.792, 14.963], [0.116, 7.757, 21.135], [4.252, 2.502, 21.416], [6.839, 7.747, 22.52], [4.336, 1.97, 14.731], [4.007, 2.364, 19.369], [1.588, 0.757, 22.525], [8.137, 5.991, 22.89], [9.504, 2.501, 21.419], [6.787, 9.754, 18.679], [5.692, 2.5, 22.944], [2.884, 9.508, 22.895], [9.789, 6.116, 15.699], [4.006, 0.706, 17.234], [8.129, 4.173, 18.78], [7.718, 7.772, 18.823], [0.327, 2.506, 17.0], [9.21, 9.52, 11.846], [6.674, 0.885, 13.74], [8.002, 0.899, 18.819], [2.839, 4.255, 20.931], [2.889, 6.007, 22.885], [2.886, 2.51, 22.893], [9.506, 6.001, 21.418], [0.775, 4.669, 13.909], [9.202, 9.588, 19.354], [3.637, 8.228, 17.007], [9.502, 9.504, 21.422], [6.837, 0.747, 22.522], [6.695, 2.513, 18.837], [5.695, 6.0, 22.941], [4.256, 6.004, 21.413], [9.222, 6.098, 19.245], [0.118, 4.252, 21.133], [1.492, 9.561, 19.148], [1.527, 2.475, 18.679], [1.593, 4.254, 22.519], [4.251, 9.504, 21.42], [5.69, 9.5, 22.948], [2.839, 0.761, 20.938], [10.498, 9.555, 17.748], [10.44, 2.84, 13.639], [6.538, 0.393, 15.248], [9.497, 0.878, 13.494], [9.847, 4.174, 17.622], [5.213, 2.753, 18.468], [0.047, 6.774, 14.081], [1.09, 7.907, 17.295], [0.074, 8.82, 13.997], [10.466, 5.686, 10.631], [5.417, 2.172, 10.831], [2.908, 0.82, 15.481], [4.209, 7.133, 13.078], [9.086, 8.001, 17.418], [6.826, 5.761, 18.944], [4.538, 3.888, 17.643], [5.674, 9.678, 15.563], [7.968, 0.95, 12.838], [7.092, 1.5, 16.263], [6.594, 3.329, 14.39]]}, "structure_after_r2SCAN": {"cell_angstrom": [10.5, 10.5, 28.0], "elements": "O O Si O O Si O O O O Si Si O Si O O Si Si Si O Si O O O Si Si O O O O Si Si O O O O Si O O O O O Si O Si Si O Si O O O O Si O O O O O O O O Si O Si Si Si O O Si O O O O O Hf O O O O O O Hf Hf Hf Hf O Hf Hf O O O O O O O Hf O Hf O O O O O O Hf O Hf Hf O O Hf O Hf O O O O O Hf Hf Hf O O Hf O O O Hf O O O Hf Hf O O Hf O O O O Hf Hf O O Sn Sn Be O O Be Sn O O O Be Sn O O O O O Be O O", "tags": "10011100110111100111001010010100011010000001010000110001011001111111010121122121211112211111222221211221122211222122111111112222111221221211222211111111111111111111", "positions_angstrom": [[1.923, 4.146, 16.694], [4.109, 6.675, 7.179], [1.584, 4.051, 7.702], [10.19, 0.851, 10.089], [7.716, 5.855, 10.519], [1.04, 1.288, 10.939], [2.352, 7.379, 5.425], [8.678, 5.124, 7.319], [0.776, 2.642, 11.788], [8.879, 3.327, 9.406], [1.629, 8.667, 6.146], [7.52, 3.074, 15.622], [8.819, 4.007, 11.906], [1.784, 8.558, 9.337], [4.886, 1.117, 9.918], [1.655, 8.47, 7.772], [7.398, 9.168, 8.235], [1.575, 5.644, 10.323], [9.547, 9.86, 10.27], [1.354, 2.253, 14.971], [3.836, 0.393, 6.004], [2.869, 3.189, 7.234], [2.474, 5.492, 11.648], [0.127, 3.354, 7.538], [10.321, 10.045, 12.934], [7.943, 5.652, 5.955], [7.91, 9.407, 5.135], [0.28, 8.883, 9.878], [6.96, 10.434, 7.315], [2.116, 7.071, 9.81], [5.672, 6.67, 7.598], [6.789, 10.482, 5.694], [5.194, 10.15, 5.454], [3.03, 9.564, 9.622], [2.005, 6.788, 14.629], [5.534, 3.272, 6.36], [9.075, 5.598, 11.415], [0.074, 8.82, 5.658], [6.182, 8.06, 8.294], [6.534, 6.389, 6.267], [7.602, 4.289, 5.082], [2.514, 9.981, 5.752], [3.943, 3.288, 6.004], [2.259, 1.425, 9.87], [9.007, 8.393, 5.861], [5.584, 2.252, 13.658], [3.984, 0.674, 7.609], [2.973, 6.073, 6.173], [8.116, 2.613, 6.985], [3.692, 1.853, 5.25], [1.139, 0.102, 12.121], [1.814, 4.443, 9.272], [9.042, 3.619, 7.833], [3.614, 4.779, 5.35], [7.008, 1.477, 5.049], [2.914, 9.68, 14.481], [8.846, 6.849, 5.308], [5.084, 5.553, 11.119], [7.212, 4.271, 16.728], [8.65, 8.45, 7.459], [5.913, 5.393, 8.566], [3.562, 0.584, 9.228], [7.864, 1.615, 11.436], [8.093, 3.019, 10.772], [3.961, 5.718, 12.297], [6.278, 5.159, 10.139], [9.161, 6.568, 12.675], [6.541, 3.519, 10.342], [7.038, 2.917, 5.819], [8.09, 9.653, 9.596], [1.665, 5.462, 6.924], [1.491, 0.56, 16.902], [0.442, 6.051, 22.862], [5.104, 2.473, 12.193], [10.382, 6.278, 17.482], [8.082, 7.792, 20.854], [5.361, 0.797, 21.049], [9.534, 0.853, 17.289], [8.126, 2.541, 22.808], [4.018, 9.522, 19.196], [0.436, 2.551, 22.868], [5.21, 9.485, 17.391], [2.616, 7.818, 18.654], [3.701, 7.92, 14.804], [2.772, 4.247, 18.618], [0.434, 9.554, 22.869], [6.834, 4.292, 22.435], [5.459, 5.74, 17.373], [1.584, 5.952, 18.675], [3.92, 4.572, 13.444], [6.201, 7.658, 17.358], [4.071, 6.121, 18.945], [8.082, 4.29, 20.85], [8.126, 9.538, 22.814], [5.361, 4.297, 21.045], [1.584, 7.802, 22.44], [0.111, 0.799, 21.052], [2.694, 0.757, 18.754], [2.832, 7.808, 20.853], [9.157, 3.032, 15.214], [4.171, 6.011, 15.748], [8.082, 0.789, 20.856], [5.361, 7.8, 21.047], [9.21, 2.509, 19.276], [2.641, 4.833, 14.912], [0.109, 7.802, 21.053], [4.246, 2.548, 21.334], [6.832, 7.793, 22.438], [4.348, 2.011, 14.688], [4.014, 2.41, 19.283], [1.582, 0.802, 22.443], [8.131, 6.036, 22.808], [9.497, 2.546, 21.337], [6.79, 9.797, 18.61], [5.685, 2.545, 22.862], [2.877, 9.553, 22.813], [9.772, 6.153, 15.636], [4.021, 0.753, 17.16], [8.125, 4.215, 18.705], [7.724, 7.813, 18.747], [0.34, 2.561, 16.945], [9.21, 9.565, 11.836], [6.677, 0.932, 13.697], [8.003, 0.942, 18.734], [2.833, 4.3, 20.849], [2.882, 6.052, 22.804], [2.88, 2.555, 22.811], [9.499, 6.046, 21.336], [0.786, 4.718, 13.846], [9.208, 9.634, 19.268], [3.643, 8.268, 16.932], [9.495, 9.549, 21.34], [6.831, 0.792, 22.44], [6.692, 2.558, 18.749], [5.689, 6.046, 22.859], [4.249, 6.049, 21.331], [9.22, 6.144, 19.165], [0.111, 4.297, 21.051], [1.49, 9.611, 19.065], [1.534, 2.519, 18.612], [1.587, 4.3, 22.438], [4.245, 9.549, 21.338], [5.684, 9.545, 22.866], [2.832, 0.806, 20.856], [10.502, 9.593, 17.665], [10.449, 2.897, 13.583], [6.551, 0.459, 15.204], [9.504, 0.919, 13.479], [9.85, 4.215, 17.56], [5.214, 2.792, 18.37], [0.057, 6.804, 14.035], [1.096, 7.947, 17.227], [0.069, 8.851, 13.973], [10.462, 5.698, 10.596], [5.444, 2.17, 10.798], [2.913, 0.869, 15.412], [4.199, 7.155, 13.021], [9.098, 8.034, 17.348], [6.823, 5.805, 18.872], [4.541, 3.936, 17.557], [5.702, 9.733, 15.505], [7.978, 0.97, 12.814], [7.117, 1.572, 16.195], [6.593, 3.389, 14.312]]}, "run_times": ["melt and quench of 2 cells with the learned potential PET-MAD, 64 runs (164 atoms): 2,167 to 7,486 s each on 4 vCPUs (AMD EPYC, Intel Xeon).", "r²SCAN relaxation, 128 runs (164 atoms): 135 to 988 s each on 16 vCPUs (AMD EPYC, Intel Xeon).", "HSE06 single point, 4 runs (164 atoms): 730 to 1,393 s each on 16 vCPUs (AMD EPYC, Intel Xeon)."]}